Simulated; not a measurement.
{"formula": "C20H15NO", "space_group": "P-1", "property": "Bader charges", "method": {"name": "r²SCAN+rVV10, with Bader's analysis of the density", "program": "our DFT code", "known_error": "In our tests on over 100 crystals, our DFT code's and VASP's mean charges of an element differed by 0.01 e in the median, and by about 0.3 e at most, in perchlorates, where our DFT code's match a calculation with all the electrons."}, "notes": ["Sites are numbered by element in the order of the structure's list, and are given only where an element's atoms differ by 0.05 e or more.", "A Bader charge is not an oxidation state: in a salt it's usually smaller, and in an alloy it also counts how the atoms share the space.", "Our own script averages the atoms' charges, and gives any maximum of the density on a bond between two like atoms of a non-metal or metalloid to those atoms.", "The remaining notes are on the crystal's structure and ground state.", "In a crystal of molecules, the gap in r²SCAN+rVV10 was typically 35 to 45% narrower than by G₀W₀ in our tests."], "structure": {"cell": {"a": 7.019, "b": 8.848, "c": 11.745, "alpha": 88.68, "beta": 81.2, "gamma": 68.47}, "sites": [["C", "2i", 0.0153, 0.1894, 0.1995], ["C", "2i", 0.0232, 0.8019, 0.3168], ["C", "2i", 0.03, 0.0329, 0.6645], ["C", "2i", 0.0428, 0.0286, 0.2324], ["C", "2i", 0.0936, 0.6571, 0.6095], ["C", "2i", 0.099, 0.2118, 0.0905], ["C", "2i", 0.1116, 0.6662, 0.7259], ["C", "2i", 0.1297, 0.7527, 0.2027], ["C", "2i", 0.1456, 0.8966, 0.1494], ["C", "2i", 0.1752, 0.5907, 0.1622], ["C", "2i", 0.2148, 0.5188, 0.5418], ["C", "2i", 0.2376, 0.9235, 0.0397], ["C", "2i", 0.2569, 0.5338, 0.7715], ["C", "2i", 0.2935, 0.1197, 0.9065], ["C", "2i", 0.3598, 0.8011, 0.9559], ["C", "2i", 0.3581, 0.386, 0.5872], ["C", "2i", 0.3787, 0.3968, 0.7027], ["C", "2i", 0.4073, 0.0012, 0.8253], ["C", "2i", 0.444, 0.8377, 0.8511], ["C", "2i", 0.4833, 0.2347, 0.515], ["H", "2i", 0.0177, 0.2414, 0.4275], ["H", "2i", 0.0178, 0.2801, 0.6235], ["H", "2i", 0.0891, 0.3302, 0.0596], ["H", "2i", 0.1162, 0.9624, 0.587], ["H", "2i", 0.1383, 0.5143, 0.2321], ["H", "2i", 0.1992, 0.5135, 0.4517], ["H", "2i", 0.2617, 0.2476, 0.8943], ["H", "2i", 0.2755, 0.5395, 0.8612], ["H", "2i", 0.3842, 0.6771, 0.9787], ["H", "2i", 0.3766, 0.8348, 0.4491], ["H", "2i", 0.394, 0.1563, 0.5124], ["H", "2i", 0.469, 0.0351, 0.7428], ["H", "2i", 0.4951, 0.2976, 0.7387], ["H", "2i", 0.4617, 0.259, 0.2114], ["H", "2i", 0.5293, 0.2627, 0.4264], ["O", "2i", 0.241, 0.5295, 0.0636], ["N", "2i", 0.21, 0.084, 0.0129]], "relaxed_in": "r²SCAN+rVV10", "starting_structure": "a measured one from the Crystallography Open Database"}, "values": {"mean_charges_e": {"C": 0.08, "H": 0.06, "O": -1.22, "N": -1.37}, "charges_of_unlike_sites_e": {"C1": 0.04, "C2": -0.08, "C3": -0.07, "C4": -0.03, "C5": -0.05, "C6": 0.37, "C7": -0.02, "C8": -0.05, "C9": -0.01, "C10": 0.94, "C11": -0.04, "C12": 0.36, "C13": -0.06, "C14": 0.38, "C15": 0.0, "C16": -0.01, "C17": -0.05, "C18": 0.04, "C19": -0.01, "C20": -0.02, "H1": 0.04, "H2": 0.05, "H3": 0.14, "H4": 0.05, "H5": 0.01, "H6": 0.04, "H7": 0.11, "H8": 0.09, "H9": 0.16, "H10": 0.02, "H11": 0.02, "H12": 0.08, "H13": 0.05, "H14": 0.07, "H15": 0.03}, "mean_basin_volumes_Å3": {"C": 10.2, "H": 6.5, "O": 17.8, "N": 10.4}}, "ground_state": {"method": "r²SCAN+rVV10", "program": "our DFT code", "energy_above_hull_meV_per_atom": 191, "magnetic_order": "none"}, "notes_on_the_results": {"notes": ["The remaining notes are on the crystal's structure and ground state.", "Its volume ends 7% smaller than in the measured structure from which it began. The calculation leaves out thermal and zero-point expansion."]}, "run_times": {"this_property": ["Our DFT code, r²SCAN+rVV10 single point with Bader charges (74 atoms, 72 k-points): 91 s on 16 vCPUs (Intel Xeon)."]}}